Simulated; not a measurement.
{"formula": "LiCaAlF6", "space_group": "P-31c", "property": "relaxed structure and ground state", "method": {"name": "vdW-DF2", "program": "VASP 6.6.1", "in_general": "The crystal is relaxed with density functional theory in VASP, a plane-wave PAW code, using vdW-DF2, a nonlocal van der Waals functional, with spin. DFT starts from a learned potential's guess (PET-MAD or PET-OMat) where that lies near the starting structure, and from the starting structure too where the guess goes far. A few collinear magnetic orders are tried wherever a moment survives, and the relaxation keeps the starting symmetry unless such an order lowers it. All this is at 0 K, for perfectly ordered crystals, without zero-point energy, spin–orbit coupling or a Hubbard U. VASP gives the energies, forces and stresses, and our own optimiser moves the atoms and the cell, with the stress corrected for the finite cutoff."}, "values": {"volume_Å3_per_atom": 12.18, "density_g_per_cm3": 2.85, "formation_energy_eV_per_atom": -3.913, "band_gap_eV": 7.46, "least_direct_gap_eV": 7.5, "magnetic_order": "none"}, "structure": {"cell": {"a": 5.092, "c": 9.764}, "sites": [["Li", "2c", "1/3", "2/3", 0.25], ["Ca", "2b", 0, 0, 0], ["Al", "2d", "2/3", "1/3", 0.25], ["F", "12i", 0.0281, 0.3754, 0.6427]], "relaxed_in": "vdW-DF2", "starting_structure": "a measured one from the Crystallography Open Database", "before_relaxation": {"space_group": "P-31c", "cell": {"a": 5.007, "c": 9.642}, "sites": [["Li", "2c", "1/3", "2/3", 0.25], ["Ca", "2b", 0, 0, 0], ["Al", "2d", "2/3", "1/3", 0.25], ["F", "12i", 0.0311, 0.3769, 0.6434]]}}, "measured": ["Measured at an unlisted temperature: a = 5.007 Å and c = 9.642 Å (Crystallography Reports 38, 446, 1993; COD 9012618). The relaxed volume is 4.7% larger. In the measured cell, the relaxed fractional coordinates put every atom within 0.02 Å of its measured place."], "notes_on_the_results": {"notes": ["Relaxed LiCaAlF₆: space group P-31c, 18 atoms in the primitive cell, 12.18 Å³ per atom, 2.85 g/cm³", "Neighbours: Li has 6 F at 2.03 Å [LiF₆ octahedron, angles 77 to 96°]. Ca has 6 F at 2.31 Å [CaF₆ octahedron]. Al has 6 F at 1.85 Å [AlF₆ octahedron]. F has 1 Al at 1.85 Å, 1 Li at 2.03 Å and 1 Ca at 2.31 Å. The shortest Li–Al distance is 2.94 Å, Li–Ca 3.82 Å and Ca–Al 3.82 Å.", "Formation energy: −3.913 eV per atom, from bcc Li (space group Im-3m), fcc Ca (space group Fm-3m), fcc Al (space group Fm-3m) and F₂ molecules.", "Magnetism: no moments survive from a start with parallel spins.", "Band gap (vdW-DF2): 7.46 eV, indirect, from a point near k = (0.33, 0.04, 0) to Γ. The least direct gap is 7.50 eV, at Γ. Here k is in the reciprocal axes of the conventional cell."]}, "run_times": {"this_calculation": ["VASP, vdW-DF2 single point, 2 runs (18 atoms): 50 s (32 k-points, spin-polarised, light settings) and 6.3 min (108 k-points) on 32 vCPUs.", "The learned potential PET-OMat, finite-difference Hessian to precondition DFT's relaxation (18 atoms): 10 s on 4 vCPUs (AMD EPYC).", "VASP, vdW-DF2 relaxation (18 atoms, 32 k-points, 4 steps): 95 s on 32 vCPUs (Intel Xeon).", "VASP, vdW-DF2 single point with band energies (18 atoms, 48 k-points, bands at 67 k-points): 5.4 min on 32 vCPUs (AMD EPYC).", "Together these used 7.6 vCPU-hours."]}}